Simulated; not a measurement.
{"formula": "FeOsTe4", "space_group": "P2/m", "property": "Mössbauer parameters", "of": {"nucleus": "57Fe"}, "method": {"name": "r²SCAN", "program": "dft", "known_error": "In our tests its isomer shifts missed 37 measured ones by 0.07 mm/s on average, and its splittings were typically a quarter off, but far more in FeSi, FeP and FeSe and where d orbitals are nearly degenerate."}, "notes": ["The parameters are for atoms at rest. Velocities are for the γ ray of 14.41 keV. The splitting has the sign of eQVzz, for the excited level's tabulated quadrupole moment Q of +160 mb (Stone, IAEA, INDC(NDS)-0833, 2021).", "The isomer shift is against α-iron, at room temperature, from the density at the nucleus by a straight line that is fitted to the measured shifts of 37 sites.", "Spin–orbit coupling is left out, which can move the gradients at and beside Os and Te. In our tests it moved some heavy elements' by next to nothing, and Bi's in Bi₂Se₃ by over half."], "caution": "The crystal's structure or ground state is in some doubt; see the notes after the results.", "values": {"sites": {"Fe": {"isomer_shift_mm_per_s": 0.47, "quadrupole_splitting_mm_per_s": 0.31, "Vzz_1e21_V_per_m2": 1.8, "asymmetry": 0.57, "Vzz_axis": "at 53° to its shortest bond (to Te)"}}}, "structure": {"cell": {"a": 5.296, "b": 3.983, "c": 6.346, "beta": 89.8}, "sites": [["Fe", "1a", 0, 0, 0], ["Os", "1h", 0.5, 0.5, 0.5], ["Te", "2m", 0.2177, 0, 0.6396], ["Te", "2n", 0.2722, 0.5, 0.1306]], "relaxed_in": "r²SCAN", "starting_structure": "a calculated one from the Open Quantum Materials Database"}, "ground_state": {"method": "r²SCAN", "program": "dft", "energy_above_hull_meV_per_atom": 23, "magnetic_order": "none"}, "notes_on_the_results": {"notes": ["By Löwdin's projections, Fe's d orbitals hold 7.12 electrons, and dxy + dx²−y² − (dxz + dyz)/2 − dz² is +0.04, with z along the axis of Vzz. These counts move charge from anions to cations, so they compare only between sites with like neighbours, and to about 0.03 electron. A positive imbalance makes Vzz more positive, but uneven p orbitals, which aren't counted, often outweigh it.", "The remaining notes are on the crystal's structure and ground state.", "Without spin–orbit coupling, a narrow gap in r²SCAN of a compound of Sb, Te, Hg or Tl can be too wide as well as too narrow."]}, "run_times": {"this_property": ["r²SCAN single point with electric field gradients (6 atoms, 280 k-points): 25 s on 4 vCPUs (Intel Xeon).", "r²SCAN single point (6 atoms, 280 k-points): 29 s on 4 vCPUs (Intel Xeon).", "Together these used 3.6 vCPU-minutes."]}}